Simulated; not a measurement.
{"formula": "Rb2AuF4", "space_group": "P4/mmm", "property": "Bader charges", "method": {"name": "r²SCAN, with Bader's analysis of the density", "program": "our DFT code", "known_error": "In our tests on over 100 crystals, our DFT code's and VASP's mean charges of an element differed by 0.01 e in the median, and by about 0.3 e at most, in perchlorates, where our DFT code's match a calculation with all the electrons."}, "notes": ["A Bader charge is not an oxidation state: in a salt it's usually smaller, and in an alloy it also counts how the atoms share the space.", "Our own script averages the atoms' charges, and gives any maximum of the density on a bond between two like atoms of a non-metal or metalloid to those atoms.", "The values leave out spin–orbit coupling.", "The remaining notes are on the crystal's structure and ground state.", "r²SCAN can choose the wrong magnetic order, or give one to a crystal that really has none."], "caution": "The crystal's structure or ground state is in some doubt; see the notes after the results.", "values": {"mean_charges_e": {"Rb": 0.91, "Au": 1.02, "F": -0.71}, "mean_basin_volumes_Å3": {"Rb": 24.8, "Au": 21.1, "F": 16.3}}, "structure": {"cell": {"a": 6.486, "c": 3.595}, "sites": [["Rb", "2e", 0, 0.5, 0.5], ["Au", "1a", 0, 0, 0], ["F", "4j", 0.2278, 0.2278, 0]], "relaxed_in": "r²SCAN", "starting_structure": "a calculated one from the Alexandria database"}, "ground_state": {"method": "r²SCAN", "program": "our DFT code", "energy_above_hull_meV_per_atom": 49, "magnetic_order": "antiferromagnetic"}, "notes_on_the_results": {"notes": ["The basins leave out 10% of the cell, where the density is under 0.001 electrons per bohr³.", "The remaining notes are on the crystal's structure and ground state.", "Without a U, the gap in r²SCAN of a compound with moments on an open d shell can be several times too narrow."]}, "run_times": {"this_property": ["Our DFT code, r²SCAN single point with Bader charges (14 atoms, 160 k-points, spin-polarised): 48 s on 4 vCPUs (Intel Xeon)."]}}